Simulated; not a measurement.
{"formula": "Zr3CN2", "space_group": "Immm", "property": "vacancy", "of": {"defect": "C vacancy", "charge": 0}, "method": {"name": "r²SCAN supercell, relaxed in a fixed cell", "program": "dft", "known_error": "In 25 pure metals the vacancy's energy was 0.3 eV from the measured one on average and up to 1.1 eV off; no alloy or metallic compound was checked, and of magnetic compounds only two oxides, whose O vacancies were 0.3 and 0.9 eV too high."}, "notes": ["It is in a supercell of 54 atoms that repeats every 9.8 Å.", "In the compound the chemical potential of C is at most its element's, and wherever it is lower, the vacancy costs less by as much."], "caution": "Some of these results are doubtful; see the notes after them.", "structure": {"cell": {"a": 3.273, "b": 4.622, "c": 9.837}, "sites": [["Zr", "2a", 0, 0, 0], ["Zr", "4i", 0, 0, 0.3359], ["C", "2d", 0.5, 0, 0.5], ["N", "4j", 0.5, 0, 0.1656]], "relaxed_in": "r²SCAN", "starting_structure": "a calculated one from the Alexandria database"}, "values": {"formation_energy_with_its_atom_put_in_its_element_eV": 1.94, "the_same_with_no_atom_moved_eV": 2.44, "element_as": "graphite (space group P6_3/mmc)", "change_of_net_moment_muB": 0.0}, "ground_state": {"method": "r²SCAN", "program": "dft", "energy_above_hull_meV_per_atom": 0, "magnetic_order": "none"}, "notes_on_the_results": {"notes": ["The energy with no atom moved is rough, since it adds the gain by relaxing as found on the relaxation's coarser k-points.", "Relaxing moves the nearest atoms: 6 Zr by 0.10 Å outwards on average.", "The final run's finer k-points raised the vacancy's energy by 0.12 eV, which is included. A learned potential (PET-OMat) gave DFT its first guess, and found no other low minimum by pushing the atoms around this vacancy."]}, "run_times": {"this_property": ["The learned potential PET-OMat, relaxations of a supercell with a vacancy (53 atoms, 1 defect position): 30 s on 16 vCPUs (AMD EPYC).", "r²SCAN relaxation in a fixed cell, 2 runs (3×3×3 k-mesh): 16 s (54 atoms, 5 steps) and 24 s (53 atoms, 4 steps) on 16 vCPUs.", "r²SCAN single point, 4 runs (53 atoms): from 11 s (3×3×3 k-mesh) to 36 s (3×3×3 k-mesh, spin-polarised) on 16 vCPUs, summing to 96 s.", "r²SCAN single point, 2 runs (6 atoms): 7 s (243 k-points) and 21 s (1,944 k-points) on 4 vCPUs (Intel Xeon).", "Together these used 46 vCPU-minutes.", "Its runs, timed or not, include those on the perfect crystal, but not any shared ones behind its element's energy."]}}